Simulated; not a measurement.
{"formula": "KMgSb", "space_group": "P4/nmm", "property": "Seebeck coefficient against doping and temperature", "of": {"carriers": "electrons"}, "method": {"name": "Boltzmann equation at a constant relaxation time, on r²SCAN's bands with spin–orbit coupling and without rVV10", "program": "The DFT code and BoltzTraP2 26.3.1", "known_error": "In our only tests with gaps over 1 eV in r²SCAN, on three oxides and TiCoSb, whose gaps reach 2.2 eV, it fell short of all 14 measured coefficients, typically by a third. Our checks add no k-points between the lines that a note describes, so a value can occasionally be off by several times what they show, above all where many bands cross near an edge, as in a supercell."}, "notes": ["Each mass is that of one parabolic band with as many electrons and the same conductivity or Seebeck coefficient.", "The values without an axis are for grains of all orientations side by side.", "While one sign of carrier conducts, the coefficient depends on how the relaxation time changes with energy, and not on its length. The second set of values has scattering in proportion to the density of states, which in doped crystals missed measurements by more, nearly always falling short, and sometimes had the wrong sign.", "Doping only moves the Fermi level in the static crystal's bands, which is crude at 10²¹ per cm³. Phonon drag and polarons are left out, and whether the crystal can be so doped or so heated isn't calculated.", "The remaining notes are on the crystal's structure and ground state.", "The gap in r²SCAN+rVV10 is typically 20 to 30% too narrow, by our tests.", "With spin–orbit coupling a gap in r²SCAN+rVV10 is usually too narrow, so it needn't be nearer the real one than the gap without."], "values": {"net_doping_per_cm3": [1e+18, 1e+19, 1e+20, 1e+21], "seebeck_coefficient_microvolt_per_K": {"300 K": [-378, -191, -65, -47], "600 K": [-482, -289, -136, -90], "900 K": [-570, -376, -211, -125]}, "seebeck_coefficient_with_scattering_by_density_of_states_microvolt_per_K": {"300 K": [-328, -144, -23, -16], "600 K": [-414, -220, -59, -17], "900 K": [-470, -275, -99, -23]}, "seebeck_coefficient_by_axis_microvolt_per_K": {"a": {"300 K": [-378, -191, -65, -45], "600 K": [-482, -289, -135, -86], "900 K": [-567, -372, -206, -120]}, "c": {"300 K": [-379, -191, -57, -65], "600 K": [-486, -293, -154, -120], "900 K": [-610, -417, -266, -160]}}, "conductivity_over_relaxation_time_1e18_per_ohm_m_s": {"300 K": [0.089, 0.87, 7.4, 61], "600 K": [0.08, 0.79, 7.0, 60], "900 K": [0.073, 0.72, 6.7, 59]}, "conductivity_over_relaxation_time_by_axis_1e18_per_ohm_m_s": {"a": {"300 K": [0.12, 1.2, 10, 80], "600 K": [0.11, 1.1, 9.9, 79], "900 K": [0.1, 1.0, 9.3, 76]}, "c": {"300 K": [0.018, 0.18, 1.4, 23], "600 K": [0.016, 0.16, 1.4, 23], "900 K": [0.016, 0.16, 1.6, 23]}}, "undoped_seebeck_coefficient_microvolt_per_K": {"900 K": -412}, "undoped_seebeck_coefficient_with_scattering_by_density_of_states_microvolt_per_K": {"900 K": -752}, "undoped_seebeck_coefficient_by_axis_microvolt_per_K": {"a": {"900 K": -379}, "c": {"900 K": -1000}}, "undoped_conductivity_over_relaxation_time_1e18_per_ohm_m_s": {"900 K": 0.00044}, "undoped_conductivity_over_relaxation_time_by_axis_1e18_per_ohm_m_s": {"a": {"900 K": 0.00062}, "c": {"900 K": 7.1e-05}}, "undoped_carriers_of_each_sign_per_cm3": {"900 K": 4300000000000000.0}, "fermi_level_above_the_conduction_band_bottom_eV": {"300 K": [-0.05, 0.02, 0.17, 0.46], "600 K": [-0.16, -0.03, 0.14, 0.45], "900 K": [-0.29, -0.11, 0.1, 0.42]}, "conductivity_mass_in_electron_masses": {"300 K": [0.32, 0.32, 0.38, 0.46], "600 K": [0.35, 0.36, 0.4, 0.47], "900 K": [0.39, 0.39, 0.42, 0.48]}, "seebeck_mass_in_electron_masses": {"300 K": [0.41, 0.41, 0.48, 1.6], "600 K": [0.46, 0.47, 0.58, 1.6], "900 K": [0.6, 0.62, 0.76, 1.6]}, "highest_power_factor_over_relaxation_time_1e10_W_per_m_K2_s": {"300 K": 14, "600 K": 49, "900 K": 92}, "doping_at_that_power_factor_per_cm3": {"300 K": 1e+21, "600 K": 1e+21, "900 K": 1e+21}, "seebeck_coefficient_at_that_power_factor_microvolt_per_K": {"300 K": -47, "600 K": -90, "900 K": -125}, "with_a_coefficient_of_at_least_100_microvolt_per_K": {"highest_power_factor_over_relaxation_time_1e10_W_per_m_K2_s": {"300 K": 3.4, "600 K": 39}, "doping_at_that_power_factor_per_cm3": {"300 K": 2e+19, "600 K": 6e+20}, "seebeck_coefficient_at_that_power_factor_microvolt_per_K": {"300 K": -135, "600 K": -101}}, "gap_of_these_bands_eV": 1.56}, "structure": {"origin_choice": 2, "cell": {"a": 4.798, "c": 8.18}, "sites": [["K", "2c", 0.25, 0.25, 0.353], ["Mg", "2a", 0.75, 0.25, 0], ["Sb", "2c", 0.25, 0.25, 0.7987]], "relaxed_in": "r²SCAN+rVV10", "starting_structure": "a measured one from the Crystallography Open Database"}, "ground_state": {"method": "r²SCAN+rVV10", "program": "dft", "energy_above_hull_meV_per_atom": 0, "magnetic_order": "none"}, "notes_on_the_results": {"notes": ["The bands have a gap of 1.56 eV, against a gap of 1.75 eV without spin–orbit coupling.", "Within 0.3 eV of their bottom, the conduction bands have minima at Γ (one valley) and at Γ (one valley, 0.25 eV higher).", "The sums count the calculated bands' states within 1.2 eV of the band edges, with BoltzTraP2's limit on the Fermi function's argument (fd._FD_XMAX) set to 60. For the second set, our script finds the mean squared velocity at each energy in bins of 0.005 meV, on up to eight randomly shifted k-meshes.", "BoltzTraP2 interpolated the bands from 269 k-points that symmetry leaves distinct, and misses further points near the edges by about 1 meV. The crystal's lattice planes lie up to 8.2 Å apart, so each k-point near a band edge was put on a line of 12 across the zone, at right angles to those planes. As a check, the sums were repeated with lines of half as many, and with a Fourier series that is smoother from one line to the next, each time with other random shifts. That changes the given tables of Seebeck coefficients and conductivities by 1% or less, with a coefficient's size taken as at least 86 μV/K and at most 500.", "The undoped values hang on the gap, and the coefficient above all on the assumption that electrons and holes have the same relaxation time. At 900 K they hold only for a perfect crystal, since a real one's defects can outnumber so few carriers. At 300 and 600 K so few carriers cross the gap that they aren't given.", "The highest power factor is sought among the dopings of 10¹⁷ to 10²¹ per cm³ that give the coefficient the carriers' own sign, and leave the Fermi level within 0.5 eV of the gap. At 300, 600 and 900 K it is still rising at one of those limits. At 300 and 600 K its coefficient is under 100 μV/K in size, so the carriers' own conduction of heat would leave a poor thermoelectric."]}, "run_times": {"this_property": ["r²SCAN single point, 2 runs (6 atoms): 6 s (75 k-points) and 7 s (192 k-points) on 4 vCPUs (AMD EPYC).", "r²SCAN single point with band energies, 2 runs (6 atoms, 75 k-points): 6 s (bands at 12 k-points) and 9 s (bands at 59 k-points) on 4 vCPUs (AMD EPYC).", "r²SCAN+SOC single point with band energies, 3 runs (6 atoms, 75 k-points): from 5 s (bands at 30 k-points) to 20 s (bands at 70 k-points) on 16 vCPUs (Intel Xeon), summing to 42 s.", "r²SCAN+SOC single point with band energies (6 atoms, 75 k-points, bands at 138 k-points): 2.3 min on 4 vCPUs (Intel Xeon).", "BoltzTraP2, band interpolation and Boltzmann transport, 3 runs (6 atoms, 8 bands): from 10 s to 21 s (both of those: 269 irreducible k-points) on 4 vCPUs (AMD EPYC), summing to 42 s.", "BoltzTraP2, band interpolation and search for valleys (6 atoms, 8 bands, 137 irreducible k-points): 3 s on 4 vCPUs (AMD EPYC).", "Together these used 25 vCPU-minutes."]}}